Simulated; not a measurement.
{"material": "amorphous SiO₂/largely crystalline HfO₂ with an oxide layer of 50% Al and 50% Dy", "family": "dipole layers between amorphous silica and largely crystalline hafnia", "design": {"dopant": "Al", "codopant": "Dy", "share": 50}, "added_cations_1e14_per_cm2": {"Al": 3.63, "Dy": 3.63}, "method": "Learned potentials made this structure. NEP89 quenched the two films, and PET-MAD relaxed them, and then, with every mass set to 25 u, melted the middle of the stack at 5000 K, held it at 3200 K for 4.5 ps, cooled it to 1400 K in 9 ps and then to 100 K, and relaxed it. r²SCAN in our DFT code at 500 eV (PAW, Γ point, dipole correction) then relaxed it for up to 12 steps, towards 0.12 eV/Å. Atoms tagged 0 stayed where the potentials put them, and those tagged 2 moved as one body. The undoped stacks' and crystalline oxides' values were calculated beforehand in our DFT code, with the same PAW files. A threshold shift is the vacuum step of a blank, which is the same stack with a layer of HfO₂, less this stack's. The learned potential is poor for open 4f shells, so it melted Y in place of Dy, and only the DFT relaxation tells the two apart. There Dy is trivalent, with its 4f electrons held in the core, so their levels are left out of the gap.", "check_against_measurements": "This method missed its check: for six elements, differences between mean shifts were 0.32 V off, where 0.25 was allowed and predicting no change gives 0.44. That supports a large change's direction, and not its size. The other quantities are unchecked. Measured with Al alone, in other stacks: +40 mV for each 10¹⁴/cm² (Suarez-Segovia et al., IEEE Electron Device Letters), and +0.12 V for 0.56 nm of its oxide (Zheng et al., IEEE Transactions on Electron Devices, 2022). Measured with Dy alone, in other stacks: about −0.25 V from a 1 nm cap, of which an unknown share reached the interface (Van Elshocht et al., Journal of Vacuum Science and Technology B 27, 209, 2009).", "limits": "There is no silicon channel, gate metal or fixed charge, and the layer was put at the interface by hand. The potentials have no explicit long-range electrostatics. PET-MAD's energies favour large dipoles more than r²SCAN's do, so it probably exaggerates differences between layers. The slab's free faces can set its gap. The melt's height is fixed by an assumed volume for each oxide, which the added thickness mostly repeats.", "note": "This is one small glass. Its step scatters from glass to glass by 0.6 to 1.2 V, depending on the layer, so only the mean of many is a prediction. A state's shares are as our DFT code divides it among the atoms, and another division would give other shares.", "caution": "Some of these results are doubtful; see the notes after them.", "zero_of_the_shifts": "The blank only adds HfO₂ to HfO₂, which should shift nothing, yet its vacuum step lies 0.26 ± 0.05 V from that of the stack with no layer, for an unknown cause. So the zero of these shifts is unsure by about that much, and those from the blank were mostly more negative than the measured ones. This layer's mean shift is negative from the blank and positive from the stack with no layer, so the calculation doesn't show which way it moves a threshold.", "threshold_shift_of_all_cells_V": {"mean": -0.203, "standard_error": 0.077, "cells": 127, "mean_from_the_stack_with_no_layer": 0.067}, "r2SCAN": {"vacuum_step_hafnia_less_silica_eV": -1.519, "slab_gap_eV": 3.992, "highest_filled_state_shares": {"O": 0.95, "Si": 0.03, "Hf": 0.0, "Al": 0.01, "Dy": 0.01}, "lowest_empty_state_shares": {"O": 0.4, "Si": 0.0, "Hf": 0.6, "Al": 0.0, "Dy": 0.0}, "threshold_shift_V": -0.305, "largest_force_left_eV_per_angstrom": 0.08, "dopants": {"Al": {"effective_coordination_number": 3.99, "oxygen_bond_angstrom": 1.771, "share_of_its_oxygens_on_Si": 0.29, "share_of_its_oxygens_on_Hf": 0.64}, "Dy": {"effective_coordination_number": 5.71, "oxygen_bond_angstrom": 2.287, "share_of_its_oxygens_on_Si": 0.39, "share_of_its_oxygens_on_Hf": 0.61}}, "Si_O_Si_bridges": 42, "oxygens_on_one_Si": 12, "O_O_bonds": 0}, "structure_from_the_learned_potentials": {"cell_angstrom": [10.5, 10.5, 29.0], "elements": "O Si O O O O O O Si Si O O O Si O O O Si O O Si O O O Si Si O Si Si Si Si O O O O O O Si Si O Si O Si O O O O O Si Si O O O Si O O O Si O O Si O Si O O Si Si O O O O O Hf O O O Hf O O O O O O O O O Hf O Hf O O O O O O O Hf O O O O O Hf O Hf O O O Hf O Hf Hf Hf O O O Hf O Hf Hf O O O Hf Hf O Hf O Hf O O Hf O O O Hf O Hf Hf Hf O Hf O O O Al Dy Dy Al O O O Al Al Dy O O O O Dy O O O O", "tags": "11000011000111110101000110110001100010001001010111000100100101010110100021211122221122221212212211122111121222221212111121122122212211111212211111111111111111111111", "positions_angstrom": [[1.731, 2.515, 12.929], [0.711, 1.266, 9.521], [7.84, 9.416, 5.904], [8.157, 5.403, 7.694], [1.144, 0.239, 6.151], [3.814, 4.537, 5.892], [7.437, 9.16, 10.406], [6.45, 0.953, 10.052], [5.002, 1.686, 6.427], [2.759, 5.348, 6.854], [5.724, 2.92, 5.681], [2.579, 8.729, 11.854], [4.864, 9.352, 10.523], [3.888, 6.294, 13.231], [7.271, 4.537, 11.883], [6.221, 4.484, 15.238], [7.448, 3.324, 9.202], [8.66, 5.371, 11.491], [1.737, 1.59, 8.273], [4.717, 7.588, 12.616], [8.158, 5.497, 6.066], [0.932, 2.723, 5.953], [3.029, 6.828, 6.273], [9.26, 4.974, 10.052], [8.447, 8.371, 11.366], [9.995, 9.21, 8.957], [9.897, 8.588, 10.49], [0.852, 1.628, 11.918], [6.322, 9.556, 6.47], [4.019, 7.942, 6.889], [8.679, 4.283, 8.744], [5.361, 5.736, 10.226], [7.966, 6.832, 11.33], [1.177, 5.092, 6.753], [6.14, 9.698, 8.088], [0.122, 8.522, 5.908], [10.435, 0.641, 12.776], [4.744, 5.787, 8.751], [5.435, 4.437, 6.135], [9.903, 0.354, 9.006], [5.705, 4.592, 11.35], [5.652, 0.36, 5.81], [0.051, 3.935, 6.531], [4.923, 5.079, 12.719], [9.838, 3.474, 7.926], [5.308, 3.218, 10.554], [8.956, 8.503, 7.944], [1.55, 0.548, 10.766], [4.123, 9.025, 11.954], [6.134, 2.376, 9.386], [4.578, 7.365, 8.325], [5.369, 8.294, 6.057], [9.338, 4.465, 5.577], [3.621, 6.958, 16.38], [8.583, 6.984, 5.666], [2.973, 9.179, 6.798], [0.198, 2.44, 10.575], [1.333, 9.26, 6.755], [5.412, 1.902, 7.972], [4.475, 10.25, 12.974], [9.041, 8.372, 6.322], [2.393, 5.896, 12.963], [1.845, 1.586, 6.654], [8.811, 8.711, 12.873], [5.596, 4.886, 7.698], [4.358, 0.189, 14.537], [6.172, 9.891, 9.73], [3.397, 1.702, 6.244], [2.822, 0.179, 15.054], [3.217, 5.222, 8.437], [0.969, 8.95, 8.312], [6.674, 5.241, 5.437], [6.465, 7.651, 23.137], [1.888, 3.857, 18.873], [10.422, 5.912, 23.51], [3.972, 5.787, 19.797], [6.612, 9.506, 16.678], [9.53, 2.47, 19.827], [2.364, 9.409, 23.557], [5.168, 9.4, 23.506], [2.682, 4.153, 21.733], [10.463, 4.164, 21.547], [3.804, 0.553, 17.788], [4.704, 3.51, 17.664], [2.364, 5.903, 23.551], [7.938, 0.654, 21.746], [6.464, 0.652, 23.133], [7.61, 9.405, 23.563], [0.031, 4.383, 19.472], [10.469, 0.655, 21.55], [1.21, 6.174, 19.414], [10.414, 2.416, 23.501], [2.688, 0.654, 21.742], [5.161, 9.567, 15.415], [5.219, 7.645, 21.548], [7.941, 7.658, 21.752], [2.107, 9.995, 16.82], [6.387, 9.237, 18.737], [1.326, 1.222, 18.055], [5.211, 4.15, 21.541], [2.358, 2.408, 23.552], [1.178, 9.295, 18.805], [5.166, 0.62, 19.329], [9.321, 9.396, 19.956], [7.996, 2.277, 18.338], [10.471, 7.67, 21.557], [10.427, 2.098, 15.335], [7.935, 4.16, 21.74], [3.802, 5.902, 22.024], [7.605, 2.405, 23.552], [9.053, 5.908, 22.036], [1.214, 4.157, 23.13], [2.92, 2.442, 17.812], [5.217, 0.647, 21.546], [2.608, 2.784, 15.946], [5.167, 5.896, 23.502], [5.213, 7.706, 19.372], [9.672, 4.197, 17.639], [10.472, 7.786, 19.353], [9.456, 3.93, 15.693], [5.163, 2.403, 23.499], [8.021, 2.474, 16.129], [4.121, 9.391, 19.957], [1.22, 7.658, 23.14], [1.215, 0.657, 23.135], [7.1, 4.046, 17.998], [3.804, 9.404, 22.029], [7.61, 5.901, 23.561], [9.048, 2.409, 22.027], [9.636, 7.504, 17.598], [10.42, 9.416, 23.521], [3.798, 2.404, 22.022], [4.028, 2.345, 19.857], [0.68, 4.444, 14.719], [0.292, 9.921, 15.99], [5.922, 2.823, 16.119], [6.609, 2.29, 19.8], [6.46, 4.152, 23.129], [0.041, 0.449, 19.373], [9.057, 9.408, 22.041], [2.689, 7.656, 21.745], [5.591, 4.111, 19.422], [4.789, 7.449, 17.419], [9.221, 5.913, 19.846], [6.444, 6.082, 19.382], [0.728, 5.801, 13.548], [0.633, 9.14, 12.516], [9.478, 8.148, 15.45], [1.464, 2.784, 14.644], [7.218, 7.629, 16.155], [9.808, 5.321, 12.579], [0.451, 7.459, 14.041], [9.55, 0.713, 16.044], [2.63, 5.472, 18.714], [6.682, 6.27, 14.424], [8.674, 5.726, 15.353], [2.556, 8.155, 16.334], [6.42, 1.074, 17.581], [9.259, 0.761, 17.849], [7.968, 6.089, 17.786], [8.22, 10.091, 15.678], [4.252, 6.529, 14.87], [2.921, 5.685, 17.045], [5.112, 1.608, 14.822]]}, "structure_after_r2SCAN": {"cell_angstrom": [10.5, 10.5, 29.0], "elements": "O Si O O O O O O Si Si O O O Si O O O Si O O Si O O O Si Si O Si Si Si Si O O O O O O Si Si O Si O Si O O O O O Si Si O O O Si O O O Si O O Si O Si O O Si Si O O O O O Hf O O O Hf O O O O O O O O O Hf O Hf O O O O O O O Hf O O O O O Hf O Hf O O O Hf O Hf Hf Hf O O O Hf O Hf Hf O O O Hf Hf O Hf O Hf O O Hf O O O Hf O Hf Hf Hf O Hf O O O Al Dy Dy Al O O O Al Al Dy O O O O Dy O O O O", "tags": "11000011000111110101000110110001100010001001010111000100100101010110100021211122221122221212212211122111121222221212111121122122212211111212211111111111111111111111", "positions_angstrom": [[1.597, 2.883, 12.642], [0.66, 1.322, 9.473], [7.84, 9.416, 5.904], [8.157, 5.403, 7.694], [1.144, 0.239, 6.151], [3.814, 4.537, 5.892], [7.265, 8.972, 10.455], [6.542, 0.904, 10.03], [5.002, 1.686, 6.427], [2.759, 5.348, 6.854], [5.724, 2.92, 5.681], [2.436, 8.816, 11.674], [4.69, 9.391, 10.187], [3.733, 6.334, 12.83], [7.169, 4.546, 11.854], [6.176, 4.654, 14.737], [7.448, 3.324, 9.202], [8.579, 5.335, 11.528], [1.737, 1.59, 8.273], [4.61, 7.576, 12.171], [8.158, 5.497, 6.066], [0.932, 2.723, 5.953], [3.029, 6.828, 6.273], [9.133, 5.12, 10.04], [8.466, 8.452, 11.393], [9.995, 9.21, 8.957], [9.834, 8.586, 10.458], [0.652, 1.928, 11.78], [6.322, 9.556, 6.47], [4.019, 7.942, 6.889], [8.679, 4.283, 8.744], [5.453, 5.709, 10.165], [8.056, 6.876, 11.752], [1.177, 5.092, 6.753], [6.14, 9.698, 8.088], [0.122, 8.522, 5.908], [10.194, 1.025, 12.671], [4.744, 5.787, 8.751], [5.435, 4.437, 6.135], [9.903, 0.354, 9.006], [5.636, 4.52, 11.254], [5.652, 0.36, 5.81], [0.051, 3.935, 6.531], [4.731, 5.046, 12.496], [9.838, 3.474, 7.926], [5.272, 3.141, 10.491], [8.956, 8.503, 7.944], [1.434, 0.734, 10.817], [3.989, 9.049, 11.611], [6.166, 2.32, 9.365], [4.578, 7.365, 8.325], [5.369, 8.294, 6.057], [9.338, 4.465, 5.577], [3.404, 7.12, 15.865], [8.583, 6.984, 5.666], [2.973, 9.179, 6.798], [0.061, 2.586, 10.353], [1.333, 9.26, 6.755], [5.412, 1.902, 7.972], [4.52, 10.293, 12.51], [9.041, 8.372, 6.322], [2.25, 5.942, 12.516], [1.845, 1.586, 6.654], [8.783, 9.089, 12.797], [5.596, 4.886, 7.698], [4.228, 0.338, 14.0], [6.148, 9.861, 9.695], [3.397, 1.702, 6.244], [2.617, 0.25, 14.311], [3.217, 5.222, 8.437], [0.969, 8.95, 8.312], [6.674, 5.241, 5.437], [6.338, 7.754, 22.516], [1.728, 3.964, 18.306], [10.295, 6.016, 22.89], [3.838, 5.897, 19.208], [6.471, 9.705, 16.132], [9.397, 2.57, 19.204], [2.237, 9.512, 22.937], [5.042, 9.503, 22.886], [2.555, 4.256, 21.113], [10.336, 4.267, 20.926], [3.656, 0.626, 17.213], [4.537, 3.692, 17.112], [2.237, 6.006, 22.931], [7.811, 0.757, 21.125], [6.337, 0.755, 22.513], [7.483, 9.508, 22.942], [-0.143, 4.497, 18.833], [10.342, 0.758, 20.929], [1.057, 6.279, 18.835], [10.287, 2.519, 22.88], [2.561, 0.757, 21.122], [4.929, 9.749, 14.986], [5.092, 7.748, 20.928], [7.814, 7.761, 21.132], [1.951, 10.164, 16.218], [6.26, 9.4, 18.183], [1.187, 1.342, 17.447], [5.084, 4.253, 20.92], [2.231, 2.511, 22.932], [1.008, 9.412, 18.099], [5.068, 0.708, 18.735], [9.198, 9.51, 19.341], [7.892, 2.415, 17.69], [10.344, 7.773, 20.937], [10.399, 2.357, 14.971], [7.808, 4.263, 21.12], [3.675, 6.006, 21.403], [7.478, 2.508, 22.931], [8.926, 6.011, 21.416], [1.087, 4.26, 22.509], [2.814, 2.527, 17.356], [5.09, 0.75, 20.925], [2.701, 2.844, 15.462], [5.04, 5.999, 22.882], [5.098, 7.831, 18.787], [9.441, 4.324, 17.032], [10.344, 7.899, 18.744], [9.283, 4.126, 15.012], [5.036, 2.506, 22.878], [7.915, 2.587, 15.475], [3.985, 9.501, 19.354], [1.093, 7.761, 22.52], [1.088, 0.76, 22.514], [6.924, 4.138, 17.354], [3.677, 9.507, 21.408], [7.483, 6.004, 22.94], [8.921, 2.512, 21.406], [9.457, 7.64, 17.043], [10.293, 9.519, 22.9], [3.672, 2.507, 21.402], [3.903, 2.434, 19.254], [0.711, 4.72, 14.601], [0.17, 10.096, 15.198], [5.762, 2.995, 15.558], [6.508, 2.405, 19.181], [6.333, 4.256, 22.508], [-0.126, 0.569, 18.734], [8.93, 9.512, 21.42], [2.562, 7.759, 21.124], [5.482, 4.234, 18.819], [4.552, 7.616, 16.9], [9.07, 6.025, 19.234], [6.308, 6.197, 18.759], [0.67, 5.887, 13.26], [0.778, 9.589, 12.764], [9.249, 8.278, 14.927], [1.423, 3.076, 14.362], [7.001, 7.8, 15.631], [9.705, 4.964, 12.606], [0.3, 7.538, 13.588], [9.39, 0.924, 15.342], [2.478, 5.573, 18.16], [6.516, 6.487, 13.9], [8.513, 5.97, 14.867], [2.36, 8.325, 15.705], [6.261, 1.242, 16.962], [9.138, 0.874, 17.196], [7.832, 6.183, 17.169], [8.053, 10.263, 15.14], [4.101, 6.663, 14.424], [2.685, 5.853, 16.499], [4.97, 1.76, 14.244]]}, "notes_on_the_results": {"known_limit": "Where our DFT code holds a lanthanide's 4f shell in the core, it uses pslibrary's PAW files with an added f projector. That projector was set by agreement with VASP, so a repeat in VASP isn't wholly independent. "}, "run_times": ["melt and quench of 2 cells with the learned potential PET-MAD, 64 runs (164 atoms): 2,225 to 6,183 s each on 4 vCPUs (AMD EPYC, Intel Xeon).", "r²SCAN relaxation in our DFT code, 128 runs (164 atoms): 113 to 864 s each on 16 vCPUs (AMD EPYC, Intel Xeon).", "HSE06 single point in our DFT code, 4 runs (164 atoms): 510 to 821 s each on 16 vCPUs (AMD EPYC, Intel Xeon)."]}